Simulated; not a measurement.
{"formula": "KSc2F7", "space_group": "Cmmm", "property": "band gap under pressure", "method": {"name": "r²SCAN, from cells of slightly less and more volume with the shape and atoms relaxed, at 0 K", "program": "dft", "known_error": "In our tests of r²SCAN on nine mostly stiff crystals without moments, the gap's dE/d ln V was on average 1.0 eV from the measured one and its dE/dP 7 meV per GPa, though a soft crystal's error per GPa can be many times that."}, "notes": ["The remaining notes are on the crystal's structure and ground state.", "The gap of a halide in r²SCAN is typically 25 to 35% too narrow, by our tests."], "caution": "Some of these results are doubtful; see the notes after them.", "structure": {"cell": {"a": 6.525, "b": 10.59, "c": 4.043}, "sites": [["K", "2a", 0, 0, 0], ["Sc", "4j", 0, 0.3068, 0.5], ["F", "2c", 0.5, 0, 0.5], ["F", "4i", 0, 0.2968, 0], ["F", "8q", 0.1893, 0.1444, 0.5]], "relaxed_in": "r²SCAN", "starting_structure": "a calculated one from the Materials Project"}, "values": {"gap_slope_with_pressure_meV_per_GPa": null, "gap_slope_with_log_volume_eV": null, "least_direct_gap_slope_with_log_volume_eV": null, "hydrostatic_bulk_modulus_GPa": 80.7}, "ground_state": {"method": "r²SCAN", "program": "dft", "energy_above_hull_meV_per_atom": 0, "band_gap_eV": 6.55, "magnetic_order": "none"}, "notes_on_the_results": {"notes": ["With 2% less and more volume (steps of 0.02 in ln V), and the shape and atoms relaxed, the pressure changes by +1.68 and −1.54 GPa, which is a bulk modulus of 80.7 GPa. Each 1% of volume changes a by 0.25%, b by 0.48% and c by 0.27%.", "The r²SCAN gap changes by +40 meV when squeezed and by −60 meV when stretched. Those make no single slope. The squeezed side alone gives a dE/d ln V of −2.02 eV and the stretched side −3.00, and neither counts as a result.", "The least direct gap changes by +63 meV when squeezed and by −93 meV when stretched. Those make no single slope. The squeezed side alone gives a dE/d ln V of −3.15 eV and the stretched side −4.63, and neither counts as a result."]}, "run_times": {"this_property": ["r²SCAN relaxation in a fixed cell, 6 runs (10 atoms, 288 k-points): from 6 s (1 step) to 12 s (4 steps) on 16 vCPUs (AMD EPYC), summing to 54 s.", "r²SCAN single point with band energies, 3 runs (10 atoms, 72 k-points): from 12 s (bands at 45 k-points) to 14 s (bands at 48 k-points) on 4 vCPUs (AMD EPYC), summing to 39 s.", "Together these used 17 vCPU-minutes."]}}